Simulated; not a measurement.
{"formula": "MnRhSe4", "space_group": "P2/m", "property": "orbital make-up of the electronic states", "method": {"name": "r²SCAN+rVV10, with Löwdin's projections of the states", "program": "our DFT code", "known_error": "In our tests on 61 crystals, our DFT code and VASP agreed within 0.05 eV on a centre and 1 point on a share nine times in ten, but another choice of orbitals often changes a share by 10 to 60% of itself, and typically moves a centre by 0.1 eV, or by 0.3 for an early metal's d and 0.7 for a metal's p."}, "notes": ["Our DFT code projects the states on free atoms' orbitals, made orthogonal by Löwdin's method, and our own script averages over energy, so counts and shares are approximate.", "A shell's centre is the mean energy of the middle 80% of its filled states, over all its element's atoms, and its marks are the means around their 10% and 90% points. Its count includes its share of the bonds, so a formally empty shell has one too.", "Energies are from the Fermi level, and states are counted down to −12 eV, or −17 for Se 4p. A shell may have gaps between its marks, so its centre is a mean and needn't be a level. Weight in a distant band can pull a mark far out, and the centre too.", "Densities of states are of both spins, and are converged to about 5%, except beside narrow peaks and in dips. Those at the Fermi level are averaged over about 0.1 eV, so beside a steep edge they take in its tail.", "The rest of the states lies in shells that aren't named, such as most elements' outer s, or in no orbital, as between the atoms. Most metals' empty p shells aren't projected on, so their neighbours' counts and shares take in part of that weight.", "These states are calculated without spin–orbit coupling, which would split Se 4p.", "The remaining notes are on the crystal's structure and ground state.", "Without a U, r²SCAN+rVV10 can turn an insulating sulfide or selenide with moments into a metal, as r²SCAN did GaV₄S₈ in our tests, though most such metals had no gap in HSE06 either.", "r²SCAN+rVV10 can give a metal moments that are too large, or that the real one lacks, and can choose the wrong order."], "values": {"filled_shells": {"Mn 3d": {"electrons_per_atom": 5.3, "centre_eV": -3.33, "lower_mark_eV": -4.8, "upper_mark_eV": -1.6}, "Rh 4d": {"electrons_per_atom": 7.9, "centre_eV": -2.66, "lower_mark_eV": -4.9, "upper_mark_eV": -0.8}, "Se 4p": {"electrons_per_atom": 4.3, "centre_eV": -3.22, "lower_mark_eV": -5.5, "upper_mark_eV": -0.8}}, "states_at_the_fermi_level_per_eV_per_atom": 0.42, "mean_states_per_eV_per_atom_in_ranges_from_the_fermi_level": {"−1.5 to 0 eV": 0.75, "−0.3 to 0 eV": 0.51, "0 to 0.3 eV": 0.35, "0 to 1.5 eV": 0.4}, "shares_at_the_fermi_level_percent": {"Se 4p": 69, "Rh 4d": 21, "Mn 3d": 6, "the rest": 4}, "states_at_the_fermi_level_per_eV_per_atom_of_its_element": {"Mn 3d": 0.16, "Rh 4d": 0.54, "Se 4p": 0.43}}, "structure": {"cell": {"a": 5.287, "b": 3.647, "c": 6.198, "beta": 90.08}, "sites": [["Mn", "1a", 0, 0, 0], ["Rh", "1f", 0, 0.5, 0.5], ["Se", "2m", 0.2552, 0, 0.6623], ["Se", "2n", 0.2531, 0.5, 0.1631]], "relaxed_in": "r²SCAN+rVV10", "starting_structure": "a calculated one from the Alexandria database"}, "ground_state": {"method": "r²SCAN+rVV10", "program": "our DFT code", "energy_above_hull_meV_per_atom": 52, "magnetic_order": "antiferromagnetic"}, "notes_on_the_results": {"notes": ["Within 1.5 eV of the Fermi level the density of states, per eV and atom and averaged over about 0.1 eV, is highest (1.14) at −1.45 eV. Within 1.5 eV of the Fermi level it is lowest (0.096) at +0.55 eV."]}, "run_times": {"this_property": ["Our DFT code, r²SCAN+rVV10 single point with density of states (12 atoms, 210 k-points, 1,404-point k-mesh for the density of states, spin-polarised): 78 s on 16 vCPUs (AMD EPYC)."]}}